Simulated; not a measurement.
{"material": "amorphous SiO₂/largely crystalline HfO₂ with an oxide layer of 75% Sn and 25% Nd", "family": "dipole layers between amorphous silica and largely crystalline hafnia", "design": {"dopant": "Sn", "codopant": "Nd", "share": 25}, "added_cations_1e14_per_cm2": {"Nd": 1.81, "Sn": 5.44}, "method": "Learned potentials made this structure. NEP89 quenched the two films, and PET-MAD relaxed them, and then, with every mass set to 25 u, melted the middle of the stack at 5000 K, held it at 3200 K for 4.5 ps, cooled it to 1400 K in 9 ps and then to 100 K, and relaxed it. r²SCAN in our DFT code at 500 eV (PAW, Γ point, dipole correction) then relaxed it for up to 12 steps, towards 0.12 eV/Å. Atoms tagged 0 stayed where the potentials put them, and those tagged 2 moved as one body. The undoped stacks' and crystalline oxides' values were calculated beforehand in our DFT code, with the same PAW files. A threshold shift is the vacuum step of a blank, which is the same stack with a layer of HfO₂, less this stack's. The learned potential is poor for open 4f shells, so it melted La in place of Nd, and only the DFT relaxation tells the two apart. There Nd is trivalent, with its 4f electrons held in the core, so their levels are left out of the gap.", "check_against_measurements": "This method missed its check: for six elements, differences between mean shifts were 0.32 V off, where 0.25 was allowed and predicting no change gives 0.44. That supports a large change's direction, and not its size. The other quantities are unchecked. No measured shift was compared for Nd. No measured shift was compared for Sn.", "limits": "There is no silicon channel, gate metal or fixed charge, and the layer was put at the interface by hand. The potentials have no explicit long-range electrostatics. PET-MAD's energies favour large dipoles more than r²SCAN's do, so it probably exaggerates differences between layers. The slab's free faces can set its gap. The melt's height is fixed by an assumed volume for each oxide, which the added thickness mostly repeats.", "note": "This is one small glass. Its step scatters from glass to glass by 0.6 to 1.2 V, depending on the layer, so only the mean of many is a prediction. A state's shares are as our DFT code divides it among the atoms, and another division would give other shares.", "caution": "Some of these results are doubtful; see the notes after them.", "zero_of_the_shifts": "The blank only adds HfO₂ to HfO₂, which should shift nothing, yet its vacuum step lies 0.26 ± 0.05 V from that of the stack with no layer, for an unknown cause. So the zero of these shifts is unsure by about that much, and those from the blank were mostly more negative than the measured ones. This layer's mean shift is negative from the blank and positive from the stack with no layer, so the calculation doesn't show which way it moves a threshold.", "threshold_shift_of_all_cells_V": {"mean": -0.174, "standard_error": 0.07, "cells": 122, "mean_from_the_stack_with_no_layer": 0.072}, "r2SCAN": {"vacuum_step_hafnia_less_silica_eV": -2.917, "slab_gap_eV": 1.669, "highest_filled_state_shares": {"O": 0.56, "Si": 0.02, "Hf": 0.0, "Sn": 0.41, "Nd": 0.0}, "lowest_empty_state_shares": {"O": 0.57, "Si": 0.01, "Hf": 0.13, "Sn": 0.27, "Nd": 0.01}, "threshold_shift_V": 1.64, "largest_force_left_eV_per_angstrom": 0.924, "dopants": {"Nd": {"effective_coordination_number": 5.3, "oxygen_bond_angstrom": 2.376, "share_of_its_oxygens_on_Si": 0.33, "share_of_its_oxygens_on_Hf": 0.5}, "Sn": {"effective_coordination_number": 4.42, "oxygen_bond_angstrom": 2.032, "share_of_its_oxygens_on_Si": 0.29, "share_of_its_oxygens_on_Hf": 0.54}}, "Si_O_Si_bridges": 42, "oxygens_on_one_Si": 12, "O_O_bonds": 1}, "structure_from_the_learned_potentials": {"cell_angstrom": [10.5, 10.5, 30.0], "elements": "O O O O O O Si O Si Si Si O O O O O Si Si Si O O O O O O Si Si Si O O O Si O O O O Si O O O O Si O O O O Si Si O O Si Si O O Si O O O O O Si Si Si Si O O O Si O O O Si O O Hf O O Hf Hf Hf O O O Hf O O O O Hf O O O Hf O O Hf O O O O Hf O Hf O O Hf O O O O O O Hf Hf Hf O Hf Hf O O O Hf Hf O Hf O O O Hf O Hf O O O O O O O O Hf Hf O O Hf Sn O O O Sn O O Sn O O O O O Sn O O Nd O O Sn Nd O Sn", "tags": "01000110010010111010110110011101111010000110111101110000110000011010101022221112112112212212212122211122122221112211111112221112121121212122221111111111111111111111111", "positions_angstrom": [[2.609, 7.785, 8.526], [4.881, 2.952, 12.607], [5.663, 5.964, 8.743], [4.306, 8.141, 6.578], [8.296, 1.01, 6.414], [7.659, 8.184, 12.088], [8.508, 3.784, 11.506], [8.242, 5.737, 7.738], [5.286, 4.387, 8.676], [0.39, 3.862, 13.465], [10.488, 8.053, 6.692], [6.395, 3.799, 7.667], [2.125, 7.756, 13.222], [2.153, 3.563, 5.958], [5.296, 3.767, 10.142], [1.022, 9.591, 9.957], [1.772, 5.581, 11.237], [8.825, 5.439, 6.251], [1.252, 8.056, 9.386], [3.838, 4.085, 8.014], [5.15, 1.183, 10.646], [7.322, 5.449, 17.021], [0.274, 1.742, 6.247], [7.287, 2.691, 11.438], [3.904, 5.436, 16.925], [6.728, 1.001, 6.744], [0.624, 3.317, 6.492], [3.905, 6.561, 15.73], [7.952, 6.942, 9.927], [9.258, 10.364, 11.062], [6.477, 1.127, 8.372], [5.782, 0.213, 9.489], [4.741, 7.994, 12.653], [6.839, 9.822, 10.305], [7.075, 10.442, 12.887], [6.797, 8.0, 7.762], [0.399, 3.355, 9.637], [1.538, 8.068, 6.174], [9.853, 0.628, 8.442], [2.889, 5.972, 6.502], [6.051, 10.086, 6.32], [3.478, 6.968, 12.924], [0.588, 1.803, 10.209], [4.785, 4.361, 5.598], [2.531, 7.46, 15.97], [1.564, 4.249, 10.351], [2.174, 8.571, 17.125], [10.428, 0.317, 9.932], [9.567, 6.902, 5.954], [9.399, 3.822, 10.126], [7.836, 9.695, 11.543], [8.322, 6.773, 11.504], [9.976, 4.324, 5.922], [4.895, 9.647, 8.642], [7.15, 6.618, 8.555], [6.222, 2.207, 5.76], [3.813, 5.978, 14.226], [1.188, 6.897, 10.506], [7.487, 4.775, 5.488], [0.604, 3.731, 8.046], [3.409, 4.463, 6.48], [5.507, 8.925, 7.324], [6.265, 3.812, 6.047], [5.66, 2.654, 11.23], [3.308, 5.94, 11.656], [0.049, 7.833, 8.343], [9.577, 3.328, 12.655], [2.859, 7.511, 6.942], [9.718, 6.889, 12.253], [9.984, 9.557, 6.342], [9.205, 10.024, 18.734], [9.77, 0.587, 6.835], [8.841, 3.675, 22.498], [1.848, 8.926, 22.504], [7.091, 10.34, 22.983], [3.591, 1.28, 24.512], [0.03, 10.007, 20.917], [3.629, 6.06, 19.051], [1.908, 8.663, 20.44], [5.343, 2.427, 24.086], [10.279, 6.757, 17.01], [3.441, 9.62, 17.209], [3.597, 8.971, 24.463], [0.084, 6.083, 18.91], [3.549, 2.213, 20.743], [1.844, 6.204, 22.695], [7.094, 6.53, 24.507], [0.07, 4.819, 20.789], [7.093, 5.09, 22.981], [1.844, 3.676, 22.5], [8.917, 8.773, 15.14], [5.346, 3.673, 22.499], [3.592, 10.339, 22.986], [5.38, 10.345, 18.788], [8.843, 8.924, 22.501], [5.249, 3.412, 20.39], [0.094, 6.53, 24.509], [5.342, 0.952, 22.697], [7.093, 1.281, 24.507], [1.545, 2.725, 13.589], [8.855, 3.462, 20.388], [8.717, 1.543, 15.312], [8.842, 2.427, 24.082], [3.594, 3.722, 24.457], [5.434, 7.585, 18.585], [1.845, 7.675, 24.087], [1.844, 0.954, 22.696], [0.092, 1.282, 24.51], [3.595, 6.528, 24.508], [3.662, 10.04, 20.788], [6.971, 2.295, 20.155], [8.918, 4.851, 18.854], [0.093, 10.341, 22.985], [3.594, 5.09, 22.981], [7.098, 6.079, 19.127], [4.016, 2.655, 15.585], [7.338, 0.897, 18.675], [3.446, 0.901, 19.184], [7.132, 4.792, 20.789], [1.735, 2.11, 18.835], [6.535, 4.731, 16.008], [5.344, 7.676, 24.083], [1.843, 2.427, 24.085], [0.092, 8.972, 24.46], [5.414, 8.792, 20.37], [1.763, 10.136, 19.084], [4.46, 2.574, 18.53], [8.843, 0.951, 22.695], [1.796, 3.507, 20.401], [5.342, 8.924, 22.498], [9.384, 8.575, 17.097], [7.202, 10.072, 20.64], [5.344, 6.202, 22.692], [2.136, 7.599, 18.488], [7.091, 8.973, 24.457], [1.827, 5.016, 18.907], [7.093, 3.724, 24.459], [3.591, 4.808, 20.747], [0.09, 3.723, 24.456], [0.093, 5.091, 22.982], [8.844, 7.676, 24.086], [8.844, 6.203, 22.695], [0.16, 7.556, 20.279], [8.804, 8.717, 20.424], [7.769, 10.418, 14.99], [10.372, 4.517, 14.852], [5.395, 4.889, 18.903], [7.804, 5.227, 11.812], [0.159, 0.886, 19.366], [6.747, 2.203, 17.291], [1.082, 5.151, 12.682], [3.445, 2.318, 13.769], [7.028, 7.507, 20.646], [9.11, 2.1, 18.665], [3.514, 0.41, 13.287], [3.666, 7.514, 20.499], [8.583, 7.504, 18.71], [5.402, 9.084, 17.019], [0.063, 2.324, 20.785], [5.749, 10.145, 15.154], [0.26, 7.023, 14.216], [5.169, 7.562, 15.786], [0.752, 9.248, 16.78], [5.08, 9.784, 13.294], [8.729, 3.542, 16.414], [7.365, 9.73, 17.09], [5.127, 3.553, 16.929]]}, "structure_after_r2SCAN": {"cell_angstrom": [10.5, 10.5, 30.0], "elements": "O O O O O O Si O Si Si Si O O O O O Si Si Si O O O O O O Si Si Si O O O Si O O O O Si O O O O Si O O O O Si Si O O Si Si O O Si O O O O O Si Si Si Si O O O Si O O O Si O O Hf O O Hf Hf Hf O O O Hf O O O O Hf O O O Hf O O Hf O O O O Hf O Hf O O Hf O O O O O O Hf Hf Hf O Hf Hf O O O Hf Hf O Hf O O O Hf O Hf O O O O O O O O Hf Hf O O Hf Sn O O O Sn O O Sn O O O O O Sn O O Nd O O Sn Nd O Sn", "tags": "01000110010010111010110110011101111010000110111101110000110000011010101022221112112112212212212122211122122221112211111112221112121121212122221111111111111111111111111", "positions_angstrom": [[2.609, 7.785, 8.526], [4.714, 2.867, 12.584], [5.663, 5.964, 8.743], [4.306, 8.141, 6.578], [8.296, 1.01, 6.414], [7.654, 8.285, 12.055], [8.447, 3.799, 11.523], [8.242, 5.737, 7.738], [5.286, 4.387, 8.676], [0.337, 3.872, 13.454], [10.488, 8.053, 6.692], [6.395, 3.799, 7.667], [2.092, 7.601, 13.2], [2.153, 3.563, 5.958], [5.268, 3.822, 10.16], [1.201, 9.633, 9.837], [1.732, 5.575, 11.228], [8.825, 5.439, 6.251], [1.268, 8.062, 9.374], [3.838, 4.085, 8.014], [5.08, 1.256, 10.521], [7.505, 5.471, 16.91], [0.274, 1.742, 6.247], [7.19, 2.755, 11.48], [4.037, 5.494, 16.876], [6.728, 1.001, 6.744], [0.624, 3.317, 6.492], [4.034, 6.598, 15.643], [7.929, 6.952, 9.926], [9.469, 10.21, 10.913], [6.477, 1.127, 8.372], [5.798, 0.221, 9.499], [4.694, 7.839, 12.757], [6.961, 10.007, 10.333], [7.886, 10.773, 12.807], [6.797, 8.0, 7.762], [0.38, 3.346, 9.632], [1.538, 8.068, 6.174], [9.853, 0.628, 8.442], [2.889, 5.972, 6.502], [6.051, 10.086, 6.32], [3.473, 6.839, 12.92], [0.658, 1.804, 10.161], [4.785, 4.361, 5.598], [2.73, 7.575, 15.897], [1.52, 4.26, 10.331], [2.376, 8.715, 16.994], [10.552, 0.302, 9.863], [9.567, 6.902, 5.954], [9.374, 3.766, 10.161], [8.022, 9.788, 11.525], [8.276, 6.845, 11.511], [9.976, 4.324, 5.922], [4.895, 9.647, 8.642], [7.15, 6.618, 8.555], [6.222, 2.207, 5.76], [3.8, 5.853, 14.246], [1.197, 6.918, 10.505], [7.487, 4.775, 5.488], [0.604, 3.731, 8.046], [3.409, 4.463, 6.48], [5.507, 8.925, 7.324], [6.265, 3.812, 6.047], [5.566, 2.664, 11.227], [3.271, 5.806, 11.661], [0.049, 7.833, 8.343], [9.485, 3.325, 12.713], [2.859, 7.511, 6.942], [9.69, 6.957, 12.217], [9.984, 9.557, 6.342], [9.443, 10.189, 18.607], [9.77, 0.587, 6.835], [9.058, 3.804, 22.339], [2.065, 9.054, 22.346], [7.309, 10.468, 22.825], [3.809, 1.408, 24.353], [0.232, 10.17, 20.779], [3.844, 6.2, 18.933], [2.125, 8.801, 20.282], [5.56, 2.555, 23.927], [10.499, 6.913, 16.874], [3.665, 9.727, 17.159], [3.814, 9.1, 24.304], [0.282, 6.26, 18.753], [3.762, 2.326, 20.624], [2.062, 6.333, 22.537], [7.311, 6.659, 24.349], [0.279, 4.951, 20.664], [7.31, 5.218, 22.823], [2.061, 3.805, 22.342], [9.081, 8.775, 15.06], [5.563, 3.802, 22.34], [3.81, 10.467, 22.828], [5.572, 10.57, 18.694], [9.06, 9.052, 22.343], [5.468, 3.523, 20.221], [0.312, 6.659, 24.351], [5.559, 1.081, 22.539], [7.311, 1.41, 24.349], [1.494, 2.778, 13.671], [9.045, 3.587, 20.216], [8.862, 1.321, 15.781], [9.059, 2.556, 23.924], [3.812, 3.85, 24.298], [5.613, 7.714, 18.468], [2.063, 7.804, 23.929], [2.061, 1.082, 22.538], [0.31, 1.41, 24.351], [3.812, 6.657, 24.349], [3.871, 10.176, 20.654], [7.179, 2.433, 19.977], [9.15, 4.973, 18.696], [0.31, 10.469, 22.827], [3.811, 5.218, 22.823], [7.31, 6.222, 18.972], [4.041, 2.706, 15.571], [7.528, 0.996, 18.388], [3.674, 1.028, 19.02], [7.376, 4.94, 20.654], [1.924, 2.264, 18.681], [6.687, 4.834, 15.896], [5.561, 7.805, 23.925], [2.061, 2.555, 23.927], [0.31, 9.1, 24.302], [5.63, 8.957, 20.181], [1.974, 10.313, 18.983], [4.564, 2.809, 18.43], [9.06, 1.079, 22.536], [2.013, 3.646, 20.232], [5.559, 9.053, 22.34], [9.582, 8.742, 16.96], [7.416, 10.206, 20.528], [5.561, 6.33, 22.534], [2.319, 7.744, 18.379], [7.308, 9.101, 24.299], [2.023, 5.169, 18.796], [7.311, 3.852, 24.301], [3.797, 4.939, 20.624], [0.308, 3.852, 24.298], [0.31, 5.22, 22.824], [9.061, 7.805, 23.928], [9.061, 6.332, 22.537], [0.375, 7.701, 20.174], [9.011, 8.872, 20.264], [7.948, 10.429, 14.75], [10.316, 4.57, 14.837], [5.613, 5.055, 18.819], [7.807, 5.275, 11.829], [0.364, 1.041, 19.201], [6.825, 2.386, 17.174], [0.965, 5.147, 12.638], [3.358, 2.146, 13.828], [7.236, 7.655, 20.492], [9.304, 2.254, 18.511], [3.231, 0.263, 13.736], [3.871, 7.66, 20.386], [8.857, 7.602, 18.608], [5.592, 9.16, 16.76], [0.265, 2.458, 20.632], [5.996, 10.152, 15.031], [0.226, 7.009, 14.137], [5.355, 7.504, 15.736], [0.959, 9.414, 16.714], [4.926, 9.882, 12.896], [8.831, 3.559, 16.344], [7.515, 9.674, 17.191], [5.212, 3.669, 16.751]]}, "notes_on_the_results": {"known_limit": "Where our DFT code holds a lanthanide's 4f shell in the core, it uses pslibrary's PAW files with an added f projector. That projector was set by agreement with VASP, so a repeat in VASP isn't wholly independent. "}, "run_times": ["melt and quench of 2 cells with the learned potential PET-MAD, 64 runs (167 atoms): 2,183 to 5,127 s each on 4 vCPUs (AMD EPYC, Intel Xeon).", "r²SCAN relaxation in our DFT code, 128 runs (167 atoms): 126 to 1,354 s each on 16 vCPUs (AMD EPYC, Intel Xeon).", "HSE06 single point in our DFT code, 3 runs (167 atoms): 932 to 1,155 s each on 16 vCPUs (Intel Xeon)."]}